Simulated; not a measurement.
{"formula": "CuGeAsS", "space_group": "R3m", "property": "lattice thermal conductivity", "of": {"temperature_K": 600}, "method": {"name": "the phonons' Boltzmann equation with three-phonon, four-phonon and isotope scattering but none by electrons, and wave-like tunnelling between branches, on forces from r²SCAN", "program": "The DFT code, phono3py 4.13 and FourPhonon 1.3, with our own scripts for the force constants", "known_error": "In our test of r²SCAN near 300 K on 44 crystals that are bonded in three dimensions, it lay typically 13% above single crystals' measured values and 50% above polycrystals', and one in ten was off by a factor of 2. None of those was a metal or a magnet, or held hydrogen."}, "notes": ["The crystal is taken as perfectly ordered, and any mixing of its elements on one kind of site, as in a solid solution, would usually lower the conductivity, and greatly if their masses differ widely.", "The conductivity is a mean over directions, for the perfect lattice as it is at 0 K, whether or not that survives to this temperature.", "The force constants were fitted to the forces in 150 randomly displaced supercells, without the long-range forces of Born charges, which need a gap.", "In r²SCAN the crystal has no gap, or one of under 0.1 eV. Heat that electrons carry, which is most of a good metal's, is left out, and so is their scattering of phonons. In our test, InAs, InSb and black phosphorus, whose calculated gaps are under 0.1 eV, came within 13% of their measured conductivities. Cu, TiC and θ-TaN came within 15% of the lattice's part in published calculations that have that scattering, but W was 4 times as high. Al was about 2 to 3.5 times as high as published even without it. TiN, HfN, TaC and NbC, which were checked for their high values, were 4 to 9 times as high as published lattice parts.", "The strongest bonds set the cubic forces' share, which says little of a loosely held atom.", "The carriers' medians are weighted by the heat that each mode carries, and that of the free path needn't be the product of the other two. These medians follow whichever modes still carry the heat, so more scattering can raise them.", "Branches are counted from the lowest at each wavevector.", "The phonons' mesh has 3,249 wavevectors, and a listed mode's share of the heat is that of all its equivalent wavevectors together. The modes nearest Γ also stand for the longer waves that the mesh misses, so their shares, and those of the lowest frequencies, depend on the mesh. The four-phonon rates are sampled at random, so the lifetime and share of a mode that is scattered mostly that way can be far off.", "Tunnelling between branches is in the conductivity, and is left out of the shares of the heat and of the medians.", "The grains' walls are taken to scatter every phonon. The values by axis within one grain have the bulk crystal's tunnelling.", "The heat capacity and the diffusivity too are the vibrations' alone.", "The supercells' electrons are smeared by 0.2 eV, which weakens any anomaly that comes from the Fermi surface.", "Wavevectors q are in the reciprocal axes of the conventional cell.", "The remaining notes are on the crystal's structure and ground state.", "r²SCAN puts Cu's and Ag's filled d levels too high, so such a compound's gap is typically 0.6 to 1.1 eV too narrow, and can close."], "values": {"conductivity_W_per_m_K": 6.3, "conductivity_by_axis_W_per_m_K": {"a": 6.6, "b": 6.6, "c": 5.6}, "isotopically_pure_conductivity_W_per_m_K": 6.3, "conductivity_in_100_nm_grains_W_per_m_K": 3.6, "conductivity_by_axis_within_one_100_nm_grain_W_per_m_K": {"a": 4.0, "b": 4.0, "c": 2.8}, "frequency_below_which_heat_is_carried_in_100_nm_grains_cm-1": {"50%": 61, "90%": 113}, "percent_of_heat_by_the_lowest_three_branches_in_100_nm_grains": 73, "lattice_thermal_diffusivity_mm2_per_s": 3.1, "isochoric_heat_capacity_MJ_per_m3_K": 2.02, "heat_carriers": {"median_free_path_nm": 80, "median_speed_km_per_s": 2.6, "median_lifetime_ps": 27, "percent_of_heat_capacity_that_carries_half_the_heat": 0.75}, "frequency_below_which_heat_is_carried_cm-1": {"50%": 44, "90%": 101}, "percent_of_heat_by_frequency_cm-1": {"0 to 20": 12, "20 to 40": 30, "40 to 60": 27, "60 to 80": 12, "80 to 100": 9, "100 to 120": 6, "over 120": 4}, "percent_of_heat_by_branch": {"1": 30, "2": 30, "3": 23, "4": 8, "5": 6, "6": 0, "7 to 12": 1}, "modes_that_carry_the_most_heat": [{"branch": 2, "at": "q = (1/19, 0, 0)", "equivalent_wavevectors": 6, "frequency_cm-1": 15, "speed_km_per_s": 2.8, "lifetime_ps": 220, "percent_of_heat": 4.5}, {"branch": 3, "at": "q = (1/19, 0, 0)", "equivalent_wavevectors": 6, "frequency_cm-1": 27, "speed_km_per_s": 5.2, "lifetime_ps": 60, "percent_of_heat": 4.1}, {"branch": 1, "at": "q = (1/19, 0, 0)", "equivalent_wavevectors": 6, "frequency_cm-1": 13, "speed_km_per_s": 2.6, "lifetime_ps": 180, "percent_of_heat": 3.0}, {"branch": 3, "at": "q = (1/19, 0, 1/3)", "equivalent_wavevectors": 6, "frequency_cm-1": 38, "speed_km_per_s": 4.8, "lifetime_ps": 48, "percent_of_heat": 2.8}, {"branch": 3, "at": "q = (0, 1/19, 1/3)", "equivalent_wavevectors": 6, "frequency_cm-1": 40, "speed_km_per_s": 4.8, "lifetime_ps": 42, "percent_of_heat": 2.5}, {"branch": 3, "at": "q = (0, 0, 1/3)", "equivalent_wavevectors": 2, "frequency_cm-1": 32, "speed_km_per_s": 5.4, "lifetime_ps": 70, "percent_of_heat": 2.3}, {"branch": 2, "at": "q = (1/19, 0, 1/3)", "equivalent_wavevectors": 6, "frequency_cm-1": 24, "speed_km_per_s": 3.2, "lifetime_ps": 82, "percent_of_heat": 2.2}, {"branch": 2, "at": "q = (1/19, 1/19, 1/3)", "equivalent_wavevectors": 12, "frequency_cm-1": 33, "speed_km_per_s": 3.0, "lifetime_ps": 60, "percent_of_heat": 2.1}], "heat_capacity_weighted_anharmonic_linewidth_percent_of_frequency": 3.5, "that_linewidth_without_four_phonon_scattering_percent": 2.1, "cubic_forces_at_classical_thermal_displacements_percent_of_harmonic": 25, "four_phonon_percent_of_heat_carrying_phonons_scattering": 24, "tunnelling_percent_of_conductivity": 2}, "structure": {"cell": {"a": 3.843, "c": 18.811}, "sites": [["Cu", "3a", 0, 0, 0], ["Ge", "3a", 0, 0, 0.4823], ["As", "3a", 0, 0, 0.8728], ["S", "3a", 0, 0, 0.3642]], "relaxed_in": "r²SCAN", "starting_structure": "a calculated one from the Alexandria database"}, "ground_state": {"method": "r²SCAN", "program": "dft", "energy_above_hull_meV_per_atom": 0, "magnetic_order": "none"}, "notes_on_the_results": {"notes": ["The conductivity would be 34% higher without four-phonon scattering, and unchanged in the relaxation-time approximation.", "Our own correction for the longest sound waves, which phono3py's mesh samples poorly, gives 12% of the conductivity.", "Tunnelling isn't calculated again for the mean values without four-phonon scattering, with one isotope of each element and in grains, but is held at 0.12 W/(m K).", "By the fitted force constants, the lowest optical mode at Γ is 66 cm⁻¹, moving the atoms mostly perpendicular to c, with 46% of its kinetic energy on Cu, 20% on As, 19% on Ge and 15% on S; and the lowest mode of the waves that double the cell, at q = (0, 0, 3/2), is 47 cm⁻¹, moving the atoms mostly perpendicular to c, with 43% of its kinetic energy on Ge, 38% on As and 13% on Cu.", "A separate calculation of its harmonic spectrum, by frozen waves, found no imaginary mode at its own wavevectors."]}, "run_times": {"this_property": ["Drawing of randomly displaced supercells: 1 s on 4 vCPUs (AMD EPYC).", "r²SCAN single point, 152 runs: from 8 s (16 atoms, 4×4×4 k-mesh) to 49 s (32 atoms, 90 k-points) on 16 vCPUs (AMD EPYC), summing to 47 min.", "r²SCAN single point, 2 runs (16 atoms, 49 k-points): 23 to 24 s each on 4 vCPUs (AMD EPYC).", "phono3py and FourPhonon, phonon Boltzmann transport with three-phonon scattering and randomly sampled four-phonon processes, after a fit of force constants to given forces (4 atoms, 3,249 three-phonon q-points): 2.1 min on 16 vCPUs (AMD EPYC).", "Together these used 13 vCPU-hours."]}}